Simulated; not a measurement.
{"formula": "LaGdO2", "space_group": "R-3m", "property": "Bader charges", "method": {"name": "r²SCAN, with Bader's analysis of the density", "program": "our DFT code", "known_error": "In our tests on over 100 crystals, our DFT code's and VASP's mean charges of an element differed by 0.01 e in the median, and by about 0.3 e at most, in perchlorates, where our DFT code's match a calculation with all the electrons."}, "notes": ["A Bader charge is not an oxidation state: in a salt it's usually smaller, and in an alloy it also counts how the atoms share the space.", "Our own script averages the atoms' charges, and gives any maximum of the density on a bond between two like atoms of a non-metal or metalloid to those atoms.", "Electrons between the atoms, as in an electride, count as an atom's unless the density has a maximum there.", "The remaining notes are on the crystal's structure and ground state.", "Without a U, r²SCAN can turn an insulating oxide or halide with moments into a metal.", "r²SCAN can choose the wrong magnetic order in a metal."], "structure": {"cell": {"a": 3.508, "c": 17.949}, "sites": [["La", "3a", 0, 0, 0], ["Gd", "3b", 0, 0, 0.5], ["O", "6c", 0, 0, 0.2347]], "relaxed_in": "r²SCAN", "starting_structure": "a calculated one from the Alexandria database"}, "values": {"mean_charges_e": {"La": 1.07, "Gd": 1.85, "O": -1.46}, "mean_basin_volumes_Å3": {"La": 23.1, "Gd": 15.0, "O": 12.8}}, "ground_state": {"method": "r²SCAN", "program": "our DFT code", "energy_above_hull_meV_per_atom": 32, "magnetic_order": "antiferromagnetic"}, "run_times": {"this_property": ["Our DFT code, r²SCAN single point with Bader charges (8 atoms, 2,000 k-points, spin-polarised): 1.8 min on 16 vCPUs (AMD EPYC)."]}}